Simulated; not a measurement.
{"formula": "CaMg8Ni4", "space_group": "I4/mmm", "property": "relaxed structure and formation energy", "method": {"name": "r²SCAN", "program": "dft", "known_error": "On alloys and other crystals with few anions or none in our tests, it missed measured formation enthalpies by 0.05 eV per atom and volumes by 1.5% on average. Its competing phases and elements may have used any of our builds. Put on one zero, their energies agreed within 0.13 meV per atom in nine of ten, but about one magnetic run in fifty ended in another state."}, "notes": ["A learned potential took the relaxation's first steps, and DFT finished it. No distortion of lower symmetry was looked for, except any that an order of spins or orbitals brings, so the crystal may be unstable against one.", "The hull is built from a list of measured and predicted phases of these elements, in the same method. Most of those were relaxed by a learned potential and then loosely by DFT, which in a few left the potential's cell as it was.", "In our tests the cohesive energies of 22 transition metals missed by 0.4 eV per atom on average, and a compound carries its elements' errors in proportion.", "The states at the Fermi level are averaged over about 0.1 eV.", "A label such as Mg1 counts that element's sites, in the structure's order.", "The formation energy is relative to fcc Ca, hcp Mg and ferromagnetic fcc Ni.", "Our list of phases has no other structure of this formula, so none was compared."], "values": {"formation_energy_eV_per_atom": -0.075, "energy_above_hull_meV_per_atom": 57, "cohesive_energy_eV_per_atom": 2.72, "band_gap_eV": 0.0, "states_at_fermi_level_per_eV_per_atom": 0.46, "unenhanced_sommerfeld_coefficient_mJ_per_K2_per_mol_of_atoms": 1.08, "density_g_per_cm3": 3.4, "volume_Å3_per_atom": 17.62, "magnetic_order": "none", "dimensions_of_bonding": 3, "is_polar": false, "nearest_neighbours_Å": {"Mg–Ni": 2.68, "Ca–Mg": 3.09}, "neighbours": {"Ca": "12 Mg (4 at 3.09 and 8 at 3.39 Å) and 8 Ni at 3.53 Å", "Mg1": "4 Ni at 2.78 Å, 9 Mg (5 at 2.88 to 3.05 and 4 at 3.45 Å) and 1 Ca at 3.09 Å", "Mg2": "4 Ni at 2.68 Å, 6 Mg (2 at 2.88, 2 at 2.91 and 2 at 2.97 Å) and 2 Ca at 3.39 Å [distorted icosahedron]", "Ni": "8 Mg (4 at 2.68 and 4 at 2.78 Å), 2 Ni at 2.69 Å and 2 Ca at 3.53 Å [icosahedron]"}, "lowest_mixture_of_other_formulas": [{"formula": "Mg2Ni", "space_group": "P6_222", "share_of_atoms": 0.615, "formation_energy_eV_per_atom": -0.123, "structure_is_from": "the Materials Project"}, {"formula": "CaMg2", "space_group": "P6_3/mmc", "share_of_atoms": 0.231, "formation_energy_eV_per_atom": -0.131, "structure_is_from": "the Materials Project"}, {"formula": "MgNi2", "space_group": "P6_3/mmc", "share_of_atoms": 0.154, "formation_energy_eV_per_atom": -0.167, "structure_is_from": "the Materials Project"}], "energy_above_that_mixture_meV_per_atom": 57}, "structure": {"cell": {"a": 9.221, "c": 5.389}, "sites": [["Ca", "2a", 0, 0, 0], ["Mg", "8i", 0.3347, 0, 0], ["Mg", "8j", 0.2766, 0.5, 0], ["Ni", "8f", 0.25, 0.25, 0.25]], "relaxed_in": "r²SCAN", "before_relaxation": {"source": "a calculated one from the Alexandria database", "space_group": "I4/mmm", "cell": {"a": 9.281, "c": 5.421}, "sites": [["Ca", "2a", 0, 0, 0], ["Mg", "8i", 0.3353, 0, 0], ["Mg", "8j", 0.2774, 0.5, 0], ["Ni", "8f", 0.25, 0.25, 0.25]]}}, "notes_on_the_results": {"notes": ["The relaxed crystal is itself among the listed phases, one from Alexandria.", "No lower state came from starting with parallel or opposed spins."]}, "run_times": {"relaxation_and_ground_state": ["The learned potential PET-OMat, first guess at the structure, which DFT may not use (13 atoms): 11 s on 4 vCPUs (AMD EPYC).", "r²SCAN single point, 8 runs (13 atoms): from 6 s (192 k-points, light settings) to 11 s (160 k-points, spin-polarised, light settings) on 4 vCPUs (AMD EPYC), summing to 72 s.", "r²SCAN single point, 4 runs (spin-polarised, light settings): from 15 s (13 atoms, 160 k-points) to 44 s (26 atoms, 96 k-points) on 16 vCPUs (Intel Xeon), summing to 92 s.", "r²SCAN relaxation (13 atoms, 160 k-points, 5 steps): 7 s on 16 vCPUs (Intel Xeon).", "r²SCAN single point with band energies (13 atoms, 180 k-points, bands at 94 k-points): 14 s on 16 vCPUs (Intel Xeon).", "Together these used 36 vCPU-minutes."]}}